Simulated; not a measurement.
{"formula": "ZnIn2TeSe3", "space_group": "P1", "property": "point defect", "of": {"defect": "F on Te's site"}, "method": {"name": "r²SCAN+rVV10 supercell at one k-point, searched from several starting structures in PBEsol, corrected for its size, and set against HSE06's band edges", "program": "VASP 6.6.1, with our DFT code for the band edges and the permittivity, and pydefect 0.10.1 for the correction"}, "notes": ["Charges from +1 to −3 were calculated, in a supercell of 49 atoms whose images lie 11.0 Å apart. There, at one mean-value k-point, away from Γ, VASP relaxed 19 defect structures with PBEsol, and then, with r²SCAN+rVV10, the best at each charge that the defect held. A relaxation stops, often at its first step in the second functional, once it is predicted to gain under 4 meV more in the first or 8 meV in the second, and that gain is counted. One that runs out of steps may have up to 50 meV left. The size correction (after Kumagai and Oba) uses a static permittivity of 10.3 to 11.1 by axis.", "F₂ is taken as no richer than at 1000 K and 1 bar, and all else is at 0 K.", "Only the nearest neighbours are listed, so longer bonds may be left out.", "The remaining notes are on the crystal's structure and ground state.", "The gap in r²SCAN+rVV10 is typically 20 to 30% too narrow, by our tests."], "caution": "Some of these results are doubtful; see the notes after them.", "structure": {"cell": {"a": 5.817, "b": 5.836, "c": 7.105, "alpha": 113.3, "beta": 113.18, "gamma": 90.82}, "sites": [["Zn", "1a", 0, 0, 0], ["In", "1a", 0.2588, 0.7745, 0.5139], ["In", "1a", 0.4881, 0.5154, 0.0026], ["Te", "1a", 0.8619, 0.3536, 0.2822], ["Se", "1a", 0.0892, 0.1414, 0.7466], ["Se", "1a", 0.385, 0.9214, 0.26], ["Se", "1a", 0.6464, 0.6243, 0.7455]], "relaxed_in": "r²SCAN+rVV10", "starting_structure": "a calculated one from the Open Quantum Materials Database"}, "values": {"host_band_gap_eV": 1.66, "stable_charges": [1, -1], "transition_levels": [{"charges": "+1/-1", "above_valence_band_eV": 1.03, "below_conduction_band_eV": 0.63}], "formation_energy_with_fermi_level_at_valence_band_top_eV": {"+1": 0.39, "0": 1.71, "-1": 2.44, "-2": 4.79}, "formation_energy_with_fermi_level_in_mid_gap_eV": 1.22, "growth_for_these_energies": {"favours_the_defect": "most", "chemical_potentials_from_elements_at_0_K_eV": {"F": -3.6, "Te": -0.36}, "in_equilibrium_with": ["the phases into which the crystal would decompose, in its place", "solid ZnIn₂Se₄ from the Materials Project", "solid ZnIn₂Te₄ from the Materials Project", "solid InF₃ from the Materials Project", "solid InTe (structure by analogy)", "solid ZnSe from the Materials Project"]}, "capture_of_a_carrier": {"charge_before": 0, "captures": "electron", "zero_phonon_line_eV": 0.92, "relaxation_energy_eV": 0.99, "mean_phonon_energy_meV": 14, "huang_rhys_factor": 71.1, "classical_barrier_to_nonradiative_capture_eV": 0.0, "emission_peak_if_radiative_eV": null, "emission_width_at_300_K_eV": null}}, "ground_state": {"method": "r²SCAN+rVV10", "program": "our DFT code", "energy_above_hull_meV_per_atom": 9, "magnetic_order": "none"}, "notes_on_the_results": {"notes": ["Aligned by the mean electrostatic potential, HSE06's valence-band top lies 0.23 eV below r²SCAN+rVV10's, and its conduction-band bottom 0.20 eV above r²SCAN+rVV10's, whose gap is 1.23 eV with the supercell's settings. These values leave out spin–orbit coupling, which narrows the ground state's gap by 0.10 eV. Unless it is said below, a deep level stays put while those edges move, so its depth changes by that edge's shift.", "The level (+1/−1) takes more than one electron at once (negative U), and there the charge 0 lies 0.30 eV higher.", "At a charge of +1, it has 2 In at 2.18 Å, where Te had 1 Zn at 2.64 Å and 2 In at 2.78 Å (of which 1 Zn is now 3.78 Å away), and lies 1.2 Å off the site. At a charge of −1, it has 1 Zn at 1.94 Å and 2 In at 2.30 to 2.89 Å, where Te had 1 Zn at 2.64 Å and 2 In at 2.78 Å, and lies 1.0 Å off the site, and 2 In atoms have moved 0.7 Å towards the defect's site.", "These energies put the crystal 9 meV per atom above its competing phases of other formulas, which is within the functional's error, so it is taken as level with them, which narrows the chemical potentials' range or fixes them.", "At a charge of 0 the defect can capture an electron from the conduction-band bottom, which frees 0.92 eV. The atoms then move, by 12.0 amu^½ Å in mass-weighted distance, and give 0.99 eV to phonons, which is more than that, so it gives off no light. Of that relaxation, 0.06 eV is the correction for the cell's size, mostly for the ions' polarisation beyond it. The motion and its forces are only those within the cell. By the forces that set off that motion, the phonons' mean energy is 14 meV, and so the Huang–Rhys factor is 71. The two states' parabolas cross 0.00 eV up, which is the classical barrier to capture without light. Any error in HSE06's gap passes into these energies. This capture is at the level (0/−1), 0.73 eV above the valence-band top and 0.92 eV below the conduction-band bottom. That isn't among the levels above, since the state at a charge of 0 misses being stable by 0.30 eV where it comes nearest. In that state, with one unpaired electron and 41% of the atoms' spin on one In, it has 1 Zn at 2.08 Å and 2 In at 2.20 to 2.72 Å, where Te had 1 Zn at 2.64 Å and 2 In at 2.78 Å, and lies 1.0 Å off the site. Stiff modes rule the phonons' mean energy, so the Huang–Rhys factor is a lower bound. In our tests in GaN, this method's emission peaks were 0.15 to 0.9 eV too low.", "With the Fermi level at the valence-band top, the formation energy is 7.28 eV at a charge of −3. By these runs that charge is never stable, and in a larger cell the defect may not keep it."], "on_the_method": {"known_error": "Twenty donors' levels were 0.15 eV from measured ones on average, but the seven deeper than 0.1 eV were 0.4 off and the worst 1.4; formation energies were 0.5 eV off for Schottky and Frenkel pairs, nearly all in halides, and a like calculation of neutral oxygen vacancies was 0.8 eV off."}}, "run_times": {"this_property": ["Our DFT code, r²SCAN single point (7 atoms, 4×4×4 k-mesh): 17 s on 4 vCPUs (AMD EPYC).", "Our DFT code, r²SCAN single point (7 atoms, 240 k-points): 18 s on 16 vCPUs (AMD EPYC).", "Our DFT code, r²SCAN single point with band energies (7 atoms, 4×4×4 k-mesh, bands at 196 k-points): 18 s on 16 vCPUs (AMD EPYC).", "Our DFT code, r²SCAN single point with band energies (7 atoms, 4×4×4 k-mesh, bands at 7 k-points): 17 s on 4 vCPUs (AMD EPYC).", "Our DFT code, HSE06 single point with band energies (7 atoms, 100 k-points, bands at 2 k-points): 4.0 min on 16 vCPUs (AMD EPYC).", "Our DFT code, r²SCAN single point with band energies (7 atoms, 100 k-points, bands at 4 k-points): 18 s on 4 vCPUs (AMD EPYC).", "Our DFT code, r²SCAN DFPT Γ-point phonons, permittivity and Born charges with their ground state (7 atoms, 150 k-points, 648-point k-mesh for the density and further k-points of its own for the field's response): 4.7 min on 16 vCPUs (AMD EPYC).", "pydefect, finite-size charge corrections, 26 runs: 2 to 4 s each on 4 vCPUs, summing to 57 s.", "Its runs, timed or not, include those on the perfect crystal, and any on an element, but not those behind its hull of competing phases."]}}